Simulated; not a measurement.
{"formula": "SrAg(SeO3)2", "space_group": "C2/c", "property": "electronic permittivity and Born charges", "method": {"name": "HSE06 perturbation theory, with the ions held, on the structure from r²SCAN, in its magnetic order and averaged over that order's domains", "program": "dft", "known_error": "In our tests of HSE06 on 15 magnetic insulators, beside four in which it gave no value or didn't finish, the electronic permittivity was typically 6% from the measured one, and no crystal's mean error was much over 10%, except in two compounds of Eu, whose values were 20 and 51% too high, but no tested crystal had a moment on a 4d or 5d metal."}, "notes": ["The indices and the reflectance, at normal incidence, hold well below the gap and above the vibrations, and the polarisability is by Clausius and Mossotti's relation. A single permittivity is a mean over directions, and the single index and the reflectance follow from the mean electronic permittivity. The principal indices are listed lowest first, and the birefringence is their spread.", "Tensors have x along a and y in the plane of a and b, and a Born tensor is that of the atom at its site's listed position, with a row for each direction of the field. An element's sites are numbered in the structure's order.", "The structure's stability wasn't tested in HSE06.", "The remaining notes are on the crystal's structure and ground state.", "r²SCAN can choose the wrong magnetic order, or give one to a crystal that really has none."], "caution": "Some of these results are doubtful; see the notes after them.", "structure": {"cell": {"a": 7.961, "b": 5.351, "c": 15.417, "beta": 90.88}, "sites": [["Ag", "4a", 0, 0, 0], ["Sr", "4e", 0, 0.0598, 0.25], ["Se", "8f", 0.1372, 0.4977, 0.1019], ["O", "8f", 0.0367, 0.2206, 0.614], ["O", "8f", 0.0336, 0.299, 0.4087], ["O", "8f", 0.1964, 0.4362, 0.204]], "relaxed_in": "r²SCAN", "starting_structure": "a calculated one from the Open Quantum Materials Database"}, "values": {"electronic_permittivity": 3.65, "refractive_index": 1.91, "principal_refractive_indices": [1.665, 1.914, 2.121], "birefringence": 0.457, "reflectance_below_the_gap": 0.098, "electronic_polarisability_Å3_per_formula_unit": 18.4, "electronic_permittivity_tensor": [[2.94, 0, 0.35], [0, 4.5, 0], [0.35, 0, 3.5]], "born_charges_e": [{"site": "Ag", "mean": 2.0, "tensor": [[1.05, -0.09, 0.29], [-0.34, 2.92, -0.27], [0.06, 0.02, 2.03]]}, {"site": "Sr", "mean": 2.68, "tensor": [[2.44, 0, 0.02], [0, 2.34, 0], [0.18, 0, 3.25]]}, {"site": "Se", "mean": 2.84, "tensor": [[2.35, -0.07, 0.57], [0.57, 4.12, 0.23], [1.25, -0.36, 2.04]]}, {"site": "O1", "mean": -1.77, "tensor": [[-1.12, -0.64, 0.04], [-1.09, -3.0, 0], [-0.36, -0.51, -1.2]]}, {"site": "O2", "mean": -1.75, "tensor": [[-1.58, 0.69, -0.02], [1.52, -2.47, 0.41], [-0.61, 0.54, -1.21]]}, {"site": "O3", "mean": -1.65, "tensor": [[-1.39, -0.01, -0.75], [-0.16, -1.28, 0.22], [-0.4, 0.37, -2.27]]}]}, "ground_state": {"method": "r²SCAN", "program": "dft", "energy_above_hull_meV_per_atom": 58, "magnetic_order": "antiferromagnetic"}, "notes_on_the_results": {"notes": ["Where the gap without exact exchange is narrow or closed, as it is here, HSE06's electronic permittivity can be far off.", "The remaining notes are on the crystal's structure and ground state.", "Without a U, the gap in r²SCAN of a compound with moments on an open d shell can be several times too narrow."]}, "run_times": {"this_property": ["HSE06 single point (40 atoms, 16 k-points, spin-polarised): 2.6 min on 16 vCPUs (Intel Xeon).", "HSE06 DFPT permittivity and Born charges with their ground state (40 atoms, 16 k-points, further k-points of its own for the field's response, spin-polarised): 42 min on 32 vCPUs (Intel Xeon).", "Together these used 23 vCPU-hours."]}}